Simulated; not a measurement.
{"formula": "ErTiGe", "space_group": "P4/nmm", "property": "Bader charges", "method": {"name": "r²SCAN, with Bader's analysis of the density", "program": "our DFT code", "known_error": "In our tests on ten compounds of lanthanides with 4f in the core, our DFT code's charge on the lanthanide was 0.03 to 0.08 e higher than VASP's, and no other element's differed by more."}, "notes": ["A Bader charge is not an oxidation state: in a salt it's usually smaller, and in an alloy it also counts how the atoms share the space.", "Our own script averages the atoms' charges, and gives any maximum of the density on a bond between two like atoms of a non-metal or metalloid to those atoms.", "Electrons between the atoms, as in an electride, count as an atom's unless the density has a maximum there.", "The remaining notes are on the crystal's structure and ground state.", "Er is calculated as trivalent, with its 4f electrons held in the core, so their moment and levels are left out. Its PAW file is pslibrary's, regenerated with an added f projector that was set by agreement with VASP.", "r²SCAN can give a metal moments that are too large, or that the real one lacks, and can choose the wrong order."], "caution": "The crystal's structure or ground state is in some doubt; see the notes after the results.", "values": {"mean_charges_e": {"Er": 1.43, "Ti": 0.75, "Ge": -2.18}, "mean_basin_volumes_Å3": {"Er": 17.7, "Ti": 14.3, "Ge": 29.4}}, "structure": {"origin_choice": 2, "cell": {"a": 4.015, "c": 7.628}, "sites": [["Er", "2c", 0.25, 0.25, 0.3473], ["Ti", "2a", 0.75, 0.25, 0], ["Ge", "2c", 0.25, 0.25, 0.7535]], "relaxed_in": "r²SCAN", "starting_structure": "a measured one from the Crystallography Open Database"}, "ground_state": {"method": "r²SCAN", "program": "our DFT code", "energy_above_hull_meV_per_atom": 0, "magnetic_order_without_4f_moments": "ferromagnetic"}, "notes_on_the_results": {"notes": ["The remaining notes are on the crystal's structure and ground state.", "Learned potentials relaxed some other structures of this formula and put them higher, and DFT didn't calculate them, so one may still be lower."]}, "run_times": {"this_property": ["Our DFT code, r²SCAN single point with Bader charges (6 atoms, 1,024 k-points, spin-polarised): 70 s on 4 vCPUs (AMD EPYC)."]}}